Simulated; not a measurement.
{"formula": "K2ThBr4Cl2", "space_group": "C2/m", "property": "spin–orbit splittings at the band edges", "method": {"name": "r²SCAN with spin–orbit coupling", "program": "dft", "known_error": "In our tests on 11 semiconductors with no atom heavier than tellurium, r²SCAN's split-off energies were typically 5% under the measured ones (in Carrier and Wei, arXiv:cond-mat/0403409), while its gaps are usually too narrow, and its spin splittings have had only one test against measurement (Sakano et al., arXiv:1205.3005)."}, "notes": ["The bands, and so the gap, were made self-consistent with spin–orbit coupling, with no atom moved.", "The crystal has an inversion, which with time reversal keeps every level twofold, so no band's spins are split.", "Coordinates of k are in the reciprocal axes of the conventional cell.", "The remaining notes are on the crystal's structure and ground state.", "The gap of a halide in r²SCAN+rVV10 is typically 25 to 35% too narrow, by our tests."], "structure": {"cell": {"a": 12.831, "b": 7.67, "c": 7.713, "beta": 126.03}, "sites": [["K", "4i", 0.2432, 0, 0.7407], ["Th", "2a", 0, 0, 0], ["Br", "8j", 0.0513, 0.2577, 0.3053], ["Cl", "4i", 0.2473, 0, 0.1477]], "relaxed_in": "r²SCAN+rVV10", "starting_structure": "a calculated one, made by putting other elements into a structure from the Materials Project or the Crystallography Open Database and relaxing it with the learned potential PET-OMat"}, "values": {"r²SCAN_gap_without_the_coupling_eV": 4.57, "r²SCAN_gap_with_the_coupling_eV": 4.48, "valence_top_at": "near k = (0.42, 0, 0)", "conduction_bottom_at": "near k = (0, 0, 0.17)", "valence_spin_splitting_meV": 0, "valence_spin_splitting_coefficient_α_eV_Å": 0, "conduction_spin_splitting_meV": 0, "conduction_spin_splitting_coefficient_α_eV_Å": 0}, "ground_state": {"method": "r²SCAN+rVV10", "program": "dft", "energy_above_hull_meV_per_atom": 37, "magnetic_order": "none"}, "notes_on_the_results": {"notes": ["Without the coupling, the conduction edge at Γ has three levels within 247 meV. With it, the second pair of levels there lies 248 meV higher than the first, and the third 308 meV higher. The closest fit to one threefold level has a split-off energy of 128 meV. That doesn't count as a value, since they may be unrelated f levels of Th.", "Without the coupling, the valence edge isn't a threefold level that lies clear of the other bands, so it gets no split-off energy."]}, "run_times": {"this_property": ["r²SCAN single point, 2 runs (9 atoms): 15 s (3×3×3 k-mesh) and 22 s (5×5×5 k-mesh) on 4 vCPUs (Intel Xeon).", "r²SCAN single point with band energies, 2 runs (9 atoms, 3×3×3 k-mesh): 11 s (bands at 6 k-points) and 21 s (bands at 77 k-points) on 4 vCPUs (Intel Xeon).", "r²SCAN+SOC single point with band energies (9 atoms, 3×3×3 k-mesh, with a search for the band edges over many further k-points): 5 s on 16 vCPUs (AMD EPYC).", "Together these used 5.9 vCPU-minutes."]}}